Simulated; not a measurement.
{"formula": "CeCoIn5", "space_group": "P4/mmm", "property": "the thermal expansion, the Grüneisen parameter, and the volume and bulk modulus when warm", "method": {"name": "quasi-harmonic phonons, starting from the crystal as relaxed in r²SCAN", "program": "The DFT code; the learned potential PET-OMat", "settings": {"functional": "r2SCAN", "axes": false}, "run_in": "r²SCAN", "in_general": "Phonons at a few wavevectors are calculated with the crystal pulled and pushed, after relaxing it in the chosen functional. Grüneisen's relation gives the expansion, at the volume of 0 K. Further anharmonicity and magnetic disorder are left out. For 50 simple crystals at 300 K, PBEsol and r²SCAN were typically 5–10% off measurement, and one time in ten a quarter off (Adachi, 2009; Corruccini and Gniewek, 1961; others). The DFT code gives the forces and stresses. Our own scripts take the compliance and the phonons by finite differences, and sum over the modes. Learned potentials, on structures that they relaxed, usually guide the choice of wavevectors and swelling."}, "structure": {"cell": {"a": 4.635, "c": 7.492}, "sites": [["Ce", "1a", 0, 0, 0], ["Co", "1b", 0, 0, 0.5], ["In", "1c", 0.5, 0.5, 0], ["In", "4i", 0, 0.5, 0.3089]], "relaxed_in": "r²SCAN", "starting_structure": "a measured one from the Crystallography Open Database"}, "values": {"mean_linear_thermal_expansion_at_300_K_by_r²SCAN_in_10⁻⁶/K": null, "mean_linear_thermal_expansion_from_300_to_1000_K_by_r²SCAN_in_10⁻⁶/K": null, "mean_Grüneisen_parameter_at_300_K_by_r²SCAN": null, "thermal_pressure_coefficient_at_300_K_by_r²SCAN_in_MPa/K": null, "Reuss_bulk_modulus_at_300_K_by_r²SCAN_in_GPa": null, "heat_capacity_at_constant_pressure_at_300_K_by_r²SCAN_in_J/(K·mol_of_atoms)": null, "volume_at_300_K_with_vibrations_by_r²SCAN_in_Å³_per_atom": null, "mean_linear_thermal_expansion_at_300_K_in_the_full_quasi-harmonic_approximation_by_r²SCAN_in_10⁻⁶/K": null, "share_of_the_positive_part_of_the_expansion_at_300_K_that_modes_with_a_negative_Grüneisen_parameter_cancel_by_r²SCAN_in_%": null}, "notes_on_the_results": {"notes": ["Thermal expansion, quasi-harmonic to first order, in the DFT code with r²SCAN. The expansion isn't settled, since in at least one of its runs a moment ended 1.9 μB from its value in the relaxed crystal, because either the moments are delicate or that run settled in another magnetic state."]}, "run_times": {"this_calculation": ["The learned potential PET-OMat, relaxation, and quasi-harmonic phonons in supercells (7-atom unit cell): 54 s on 4 vCPUs (AMD EPYC).", "r²SCAN single point, 14 runs (spin-polarised): from 28 s (14 atoms, 288 k-points) to 24 min (28 atoms, 50 k-points) on 16 vCPUs, summing to 63 min.", "r²SCAN single point, 2 runs (28 atoms, 50 k-points, spin-polarised): 4.7 to 35 min each on 32 vCPUs.", "Together these used 38 vCPU-hours."]}}